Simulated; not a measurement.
{"formula": "K4OsO6", "space_group": "R-3c", "property": "relaxed structure and formation energy", "method": {"name": "r²SCAN", "program": "dft", "known_error": "On oxides and halides in our tests, it missed measured formation enthalpies by 0.07 eV per atom and volumes by 1% on average. Its competing phases and elements may have used any of our builds. Put on one zero, their energies agreed within 0.13 meV per atom in nine of ten, but about one magnetic run in fifty ended in another state."}, "notes": ["A learned potential took the relaxation's first steps, and DFT finished it. No distortion of lower symmetry was looked for, except any that an order of spins or orbitals brings, so the crystal may be unstable against one.", "The values with spin–orbit coupling rest on a further run, with no atom moved. All the others leave it out.", "The hull is built from a list of measured and predicted phases of these elements, in the same method. Most of those were relaxed by a learned potential and then loosely by DFT, which in a few left the potential's cell as it was.", "In our tests the cohesive energies of 22 transition metals missed by 0.4 eV per atom on average, and a compound carries its elements' errors in proportion.", "A label such as K1 counts that element's sites, in the structure's order.", "The formation energy is relative to bcc K, hcp Os and O₂ molecules.", "Our list of phases has no other structure of this formula, so none was compared.", "The gap in r²SCAN is typically 20 to 30% too narrow, by our tests.", "With spin–orbit coupling a gap in r²SCAN is usually too narrow, so it needn't be nearer the real one than the gap without."], "structure": {"cell": {"a": 10.046, "c": 12.797}, "sites": [["K", "6a", 0, 0, 0.25], ["K", "18e", 0.3563, 0, 0.25], ["Os", "6b", 0, 0, 0], ["O", "36f", 0.0178, 0.1589, 0.4159]], "relaxed_in": "r²SCAN", "before_relaxation": {"source": "a calculated one from the Alexandria database", "space_group": "R-3c", "cell": {"a": 10.261, "c": 12.957}, "sites": [["K", "6a", 0, 0, 0.25], ["K", "18e", 0.3585, 0, 0.25], ["Os", "6b", 0, 0, 0], ["O", "36f", 0.0204, 0.1592, 0.4157]]}}, "values": {"formation_energy_eV_per_atom": -1.566, "energy_above_hull_meV_per_atom": 0, "cohesive_energy_eV_per_atom": 4.16, "band_gap_eV": 1.86, "gap_is_direct": false, "least_direct_gap_eV": 1.89, "density_g_per_cm3": 3.94, "volume_Å3_per_atom": 16.95, "magnetic_order": "none", "formation_energy_with_spin_orbit_eV_per_atom": -1.565, "band_gap_with_spin_orbit_eV": 1.72, "least_direct_gap_with_spin_orbit_eV": 1.75, "dimensions_of_bonding": 3, "is_polar": false, "nearest_neighbours_Å": {"Os–O": 1.86, "K–O": 2.61}, "neighbours": {"K1": "6 O at 2.61 Å", "K2": "8 O (4 at 2.75, 2 at 2.87 and 2 at 2.97 Å)", "Os": "6 O at 1.86 Å [OsO₆ octahedron]", "O": "1 Os at 1.86 Å and 5 K at 2.61 to 2.97 Å"}, "shortest_distances_of_other_pairs_Å": {"K–Os": 3.2, "K–K": 3.58}, "lowest_mixture_of_other_formulas": [{"formula": "K3OsO5", "space_group": "P3_121", "share_of_atoms": 0.818, "formation_energy_eV_per_atom": -1.593, "structure_is_by_analogy": true}, {"formula": "K2O2", "space_group": "Cmce", "share_of_atoms": 0.182, "formation_energy_eV_per_atom": -1.18, "structure_is_from": "the Materials Project"}], "energy_above_that_mixture_meV_per_atom": -48}, "notes_on_the_results": {"notes": ["The relaxed crystal is itself among the listed phases, one from Alexandria.", "No moments survive from a start with parallel spins.", "The band gap is indirect, from a point near k = (0, 0, 1.12) to the zone-boundary point k = (0, 0.5, 1). The least direct gap lies at the zone-boundary point k = (0, 0.5, 1). Here k is in the reciprocal axes of the conventional cell."]}, "run_times": {"relaxation_and_ground_state": ["The learned potential PET-MAD, first guess at the structure, which DFT may not use (22 atoms): 13 s on 4 vCPUs (AMD EPYC).", "r²SCAN single point, 3 runs (22 atoms): from 9 s (3×3×3 k-mesh) to 16 s (108 k-points) on 4 vCPUs (Intel Xeon 6975P-C), summing to 38 s.", "r²SCAN relaxation (22 atoms, 32 k-points, 6 steps): 21 s on 4 vCPUs (Intel Xeon 6975P-C).", "r²SCAN single point with band energies, 2 runs (22 atoms, 32 k-points): 14 s (bands at 26 k-points) and 18 s (bands at 24 k-points) on 4 vCPUs.", "r²SCAN+SOC single point with band energies (22 atoms, 3×3×3 k-mesh, bands at 10 k-points): 41 s on 4 vCPUs (Intel Xeon 6975P-C).", "r²SCAN+SOC single point with band energies (22 atoms, 3×3×3 k-mesh, with a search for the band edges over many further k-points): 11 s on 16 vCPUs (Intel Xeon 6975P-C).", "Together these used 13 vCPU-minutes."]}}